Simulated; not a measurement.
{"formula": "ZnGa2Te2Se2", "space_group": "C2", "property": "refractive index and optical absorption", "method": {"name": "r²SCAN+rVV10 by independent particles, moved to HSE06's gap, without excitons, local fields, phonons or spin–orbit coupling", "program": "dft", "known_error": "In our tests on 54 crystals with direct gaps over 1.2 eV, it missed the refractive index measured below the gap by 3% on average, while Abbe numbers were about a quarter too high, and absorption near the edge was often only half the measured."}, "notes": ["If p, d or f levels of Te form a band edge, spin–orbit coupling mixes them, which can shrink the spread between polarisations.", "The onsets share the error of HSE06's gap. In our tests on 150 semiconductors to which it gave 1 to 4 eV, HSE06 missed the measured gap by 0.3 eV on average, and was up to about 1 eV too narrow in ionic ones.", "The remaining notes are on the crystal's structure and ground state.", "The gap in r²SCAN+rVV10 is typically 20 to 30% too narrow, by our tests.", "With spin–orbit coupling a gap in r²SCAN+rVV10 is usually too narrow, so it needn't be nearer the real one than the gap without."], "caution": "Some of these results are doubtful; see the notes after them.", "values": {"refractive_index_at_long_wavelengths": 2.8, "electronic_permittivity": 7.87, "refractive_index_at_589_nm": 3.18, "refractive_index_at_589_nm_by_polarisation": {"along b": 3.14, "nearly perpendicular to the ab plane": 3.15, "at 7° from a": 3.26}, "birefringence_at_long_wavelengths": 0.072, "birefringence_at_589_nm": 0.12, "abbe_number": null, "onset_of_direct_absorption_at_1_per_μm_eV": 2.2, "onset_above_band_gap_eV": 0.49, "onset_of_direct_absorption_at_10_per_μm_eV": 2.74, "direct_absorption_at_589_nm_per_μm": 0.71, "efficiency_of_an_ideal_solar_cell_0.5_μm_thick_by_direct_absorption_percent": 16.6}, "structure": {"cell": {"a": 8.067, "b": 11.244, "c": 5.777, "beta": 133.87}, "sites": [["Zn", "2a", 0, 0, 0], ["Ga", "2a", 0, 0.5021, 0], ["Ga", "2b", 0, 0.266, 0.5], ["Te", "4c", 0.2274, 0.6418, 0.4989], ["Se", "4c", 0.2484, 0.375, 0.0052]], "relaxed_in": "r²SCAN+rVV10", "starting_structure": "a calculated one, made by putting other elements into a structure from the Materials Project or the Crystallography Open Database and relaxing it with the learned potential PET-OMat"}, "ground_state": {"method": "r²SCAN+rVV10", "program": "dft", "energy_above_hull_meV_per_atom": 20, "magnetic_order": "none"}, "notes_on_the_results": {"notes": ["Every transition is moved up by 0.43 eV, which makes the least direct gap 1.87 eV, as in HSE06. The band gap in HSE06 is 1.72 eV, and without phonons nothing is absorbed between the two.", "The transition across r²SCAN+rVV10's least direct gap, at Γ, is allowed: its Kane energy 2|p|²/m is 1.81 eV, as a mean over polarisations.", "Direct absorption that is under 1 per μm, but can still matter in a thick piece, begins at the least direct gap of 1.87 eV.", "Some polarisation reaches 1 per μm at 1.93 eV, and at 2.25 eV all of them do, a spread of 0.31 eV. The first polarisation lies along a and the last along b, 90° apart.", "Up to 9 eV, the mean ε₂, smoothed, has a peak of 14 at 5.3 eV.", "Light of 589 nm lies above the direct gap, so the index there is the real part of a complex one, which we haven't tested and which can change fast with the wavelength. The mean index rises by 0.3618 from 656 to 486 nm, for an Abbe number of 6.0, which doesn't count, since the crystal absorbs at or near those wavelengths.", "Sunlight (AM1.5G) offers 22.0 mA/cm² above the band gap of 1.72 eV, of which a film 500 nm thick on a mirror, with no reflection at its front, absorbs 12.9 by direct transitions. With only the radiative loss of a perfect absorber with that gap, a film's efficiency would be 16.6%.", "Spin–orbit coupling, which is left out, narrows the least direct gap by 0.16 eV, and may move the onsets by as much. The absorption at 589 nm could then be much stronger."]}, "run_times": {"this_property": ["HSE06 single point with band energies (7 atoms, 75 k-points, bands at 3 k-points): 34 s on 16 vCPUs (AMD EPYC).", "r²SCAN+rVV10 single point with independent-particle optics, 2 runs (7 atoms, 96 k-points): 36 s (1 k-point for the optics, 12 empty bands) and 6.0 min (35 empty bands) on 4 vCPUs (AMD EPYC).", "Together these used 35 vCPU-minutes."]}}